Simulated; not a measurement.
{"formula": "Pu2Br5", "space_group": "P2_1/m", "property": "Bader charges", "method": {"name": "r²SCAN+rVV10, with Bader's analysis of the density", "program": "our DFT code", "known_error": "In our tests on over 100 crystals, our DFT code's and VASP's mean charges of an element differed by 0.01 e in the median, and by about 0.3 e at most, in perchlorates, where our DFT code's match a calculation with all the electrons."}, "notes": ["A Bader charge is not an oxidation state: in a salt it's usually smaller, and in an alloy it also counts how the atoms share the space.", "Our own script averages the atoms' charges, and gives any maximum of the density on a bond between two like atoms of a non-metal or metalloid to those atoms.", "Electrons between the atoms, as in an electride, count as an atom's unless the density has a maximum there.", "The values leave out spin–orbit coupling.", "The remaining notes are on the crystal's structure and ground state.", "A partly filled 5f shell has several states in r²SCAN, and a calculation can end in one that is up to 0.1 eV per atom above the lowest, with another gap and another ranking of the magnetic orders. In our tests, r²SCAN's volumes for metals with moments on plutonium ran from 6% too small to 10% too large. In our tests, r²SCAN put plutonium's dihalides, Pu₂Cl₅ and Pu₂Br₅ 50 to 150 meV per atom below mixtures of the metal and the trihalide. That is doubtful, since a study of the phase diagram of Pu and PuCl₃ found no lower chloride (Los Alamos report LADC-5728).", "The ground state's moments on plutonium are the spins alone, without the orbital moments that spin–orbit coupling brings. The real moments on plutonium, and their order, may be quite different, and in many such metals they vanish.", "DFT can miss strong correlation in the 5f bands of plutonium, so the real states at the Fermi level may be quite different.", "Without a U, r²SCAN+rVV10 can turn an insulating oxide or halide with moments into a metal.", "r²SCAN+rVV10 can give a metal moments that are too large, or that the real one lacks, and can choose the wrong order."], "caution": "The crystal's structure or ground state is in some doubt; see the notes after the results.", "values": {"mean_charges_e": {"Pu": 1.72, "Br": -0.69}, "mean_basin_volumes_Å3": {"Pu": 22.2, "Br": 34.3}}, "structure": {"cell": {"a": 7.736, "b": 4.187, "c": 13.494, "beta": 88.75}, "sites": [["Pu", "2e", 0.0643, 0.25, 0.1531], ["Pu", "2e", 0.5585, 0.25, 0.6553], ["Br", "2e", 0.1683, 0.25, 0.7715], ["Br", "2e", 0.1535, 0.25, 0.3701], ["Br", "2e", 0.45, 0.25, 0.1791], ["Br", "2e", 0.6657, 0.25, 0.4354], ["Br", "2e", 0.8027, 0.25, 0.9856]], "relaxed_in": "r²SCAN+rVV10", "starting_structure": "a guess, made by putting other elements into another crystal's structure, and relaxing or resizing it with learned potentials"}, "ground_state": {"method": "r²SCAN+rVV10", "program": "our DFT code", "energy_above_hull_meV_per_atom": 0, "magnetic_order": "ferromagnetic"}, "notes_on_the_results": {"notes": ["The remaining notes are on the crystal's structure and ground state.", "The crystal's strongest bonds, judged by their lengths, formed layers before its relaxation, and now form a three-dimensional network.", "Spin–orbit coupling takes the ground state's density of states at the Fermi level from 0.86 to 1.19 per eV per atom. So large a change may come from a sharp peak, and is then unreliable."]}, "run_times": {"this_property": ["Our DFT code, r²SCAN+rVV10 single point with Bader charges (14 atoms, 224 k-points, spin-polarised): 3.5 min on 16 vCPUs (AMD EPYC)."]}}